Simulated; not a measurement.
{"formula": "HgOsCl6", "space_group": "C2/c", "property": "magnetic ground state among collinear orders", "method": {"name": "r²SCAN+rVV10", "program": "dft", "known_error": "On insulators without a U in our tests, it told rightly whether a magnet has a net moment or is an antiferromagnet in 124 of 135, missed measured ordered moments by 0.4 μB on average, and gave an order to 9 of 22 that really have none. Its competing phases and elements may have used any of our builds. Put on one zero, their energies agreed within 0.13 meV per atom in nine of ten, but about one magnetic run in fifty ended in another state."}, "notes": ["The moments are spins alone, and a site's is that within a sphere whose radius is about 0.4 of its atom's shortest bond. That holds only a third to three quarters of a 4d or 5d ion's spin.", "A label such as Cl1 counts that element's sites, in the structure's order.", "The values with spin–orbit coupling rest on a further run, with no atom moved and the spins started along c. All the others leave it out.", "Without a U, the gap in r²SCAN+rVV10 of a compound with moments on an open d shell can be several times too narrow.", "With spin–orbit coupling a gap in r²SCAN+rVV10 is usually too narrow, so it needn't be nearer the real one than the gap without.", "The magnetic orders were compared without spin–orbit coupling, which is strong on Os, and can change which is lowest."], "caution": "Some of these results are doubtful; see the notes after them.", "values": {"magnetic_order": "antiferromagnetic", "kind_of_order_is_decided_in_this_method": true, "net_moment_μB_per_formula_unit": 0.0, "site_moments_μB": {"Os": [1.12, -1.12], "Cl1": [0.13, -0.13]}, "with_spin_orbit": {"sizes_of_spin_moments_μB": {"Os": 1.08}}, "without_it_on_the_same_k_points": {"sizes_of_spin_moments_μB": {"Os": 1.12}}, "list_of_orders": [{"order": "the ground state's order (spins opposed in none of the Os–Os pairs at 6.03 Å, all at 6.21 Å and none at 7.12 Å)", "energy_meV_per_magnetic_atom": -8.4}, {"order": "spins opposed in none of the Os–Os pairs at 6.03 Å, all at 6.21 Å and half at 7.12 Å", "energy_meV_per_magnetic_atom": -7.4}, {"order": "spins opposed in all of the Os–Os pairs at 6.03 Å, half at 6.21 Å and half at 7.12 Å", "energy_meV_per_magnetic_atom": -7.4}, {"order": "spins opposed in none of the Os–Os pairs at 6.03 Å, all at 6.21 Å and all at 7.12 Å", "energy_meV_per_magnetic_atom": -6.6}, {"order": "parallel spins", "energy_meV_per_magnetic_atom": 0}]}, "structure": {"cell": {"a": 10.838, "b": 6.03, "c": 13.5, "beta": 109.2}, "sites": [["Hg", "4e", 0, 0.5903, 0.25], ["Os", "4c", 0.25, 0.25, 0], ["Cl", "8f", 0.1485, 0.4097, 0.1058], ["Cl", "8f", 0.0514, 0.0952, 0.8961], ["Cl", "8f", 0.2015, 0.56, 0.8892]], "relaxed_in": "r²SCAN+rVV10", "starting_structure": "a calculated one from the Alexandria database"}, "ground_state": {"method": "r²SCAN+rVV10", "program": "dft", "energy_above_hull_meV_per_atom": 21}, "notes_on_the_results": {"notes": ["By their coarse meshes of k-points, the list's energies can be several meV off.", "The crystal's relaxation moved far from the starting structure.", "Spins are parallel out to 6.03 Å, and opposed in all of the Os–Os pairs at 6.20 Å and in none at 7.13 Å. The spins form alternating (1 0 −1) layers, 4.8 Å apart. With its spins parallel, the net moment is 2.00 μB per formula unit, which counts the spin outside the spheres too.", "This is the lowest state found from 16 collinear starts. The list's distances and energies, per Os, are from rougher runs with fewer k-points, on the structure relaxed from parallel spins. With the two compared states relaxed and with the full k-points, this state lies 8.6 meV per Os below parallel spins. The list leaves out further states, from −4.6 up.", "The ground state's band edges weren't searched for again with spin–orbit coupling, so its gap with that may be too wide.", "By the formula's charges, its Os has four 5d electrons, and in an octahedron spin–orbit coupling usually leaves such an ion with no moment (J = 0). So the real crystal may well have no moments on Os, and no order of them. In our tests K₂OsBr₆ and Ba₂YIrO₆ kept their moments even with the coupling, though both are really non-magnetic (Warzanowski et al., doi:10.1103/PhysRevB.108.125120, 2023; and Hammerath et al., arXiv:1707.06027, 2017)."]}}